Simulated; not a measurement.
{"reaction": "GaH2(NEtMe) → GaH2(NHMe) + C2H4", "what": "Loss of an alkene from NEtMe in (ethylmethylamido)dihydridogallium, in the gas", "ligands": {"NEtMe": "ethylmethylamido", "NHMe": "methylamido"}, "about": "Each species is calculated as one uncharged molecule in vacuum, in its lowest form found, whatever its form in a real solid, liquid or vapour. Molecules are chosen to fill series, and some have never been made.", "series": ["Loss of an alkene from NEtMe in MH2(NEtMe), in the gas", "Loss of an alkene from X in GaH2X, in the gas", "Loss of an alkene from NEtMe in Ga(NEtMe)Z2, in the gas"], "method": {"program": "The DFT code, in Gaussian basis sets, with all electrons and scalar relativity (X2C).", "structures": "Shapes, conformers and spins were searched with the learned potential OrbMol-v2. The lowest few of each spin were then relaxed in PBE0-D3(BJ), which also gave the harmonic vibrations. That used x2c-TZVPPall on C and H, and the energies' basis on other atoms.", "energies": "Single points on those structures, each with a search for lower electronic states, in x2c-TZVPPall (quadruple zeta from K on) with added diffuse functions, and with no counterpoise correction. Open shells are unrestricted, and so is a singlet where that lowers it. Each species has the spin that is lowest in ωB97M-V, which is the main method. ωB97M(2) is a double hybrid.", "CCSD(T)": "On restricted Hartree–Fock orbitals, in x2c-TZVPPall, plus MP2's change on going to x2c-QZVPPall with added diffuse functions. Hf to Hg instead have cc-pwCVTZ-PP and cc-pwCVQZ-PP, with core potentials. The valence is correlated, with any shells just under it, and the rest is frozen. It isn't extrapolated to a complete basis.", "thermal_terms": "An ideal gas at 1 bar, of rigid rotors with PBE0-D3(BJ)'s unscaled harmonic vibrations. The entropy of modes under about 100 cm⁻¹ is damped by Grimme's formula. Only one conformer counts, so entropies and free energies of floppy molecules are rough. All the methods share these terms, and the spin–orbit shift.", "charges_and_bond_orders": "Intrinsic charges and spin populations come from the DFT code's own form of intrinsic atomic orbitals, and bond orders are Wiberg–Mayer indices in similar orbitals.", "spin_orbit_coupling": "Only degenerate radicals' first-order lowering is counted, from their PBE0 orbitals, or for a free atom from the DFT code's built-in PBE atom."}, "check_against_measurements": "This kind of step is unchecked, as the check had no such case. On 16 measured enthalpies of reductive elimination (of H2, CH4, SiH4 or a halogen, mostly from groups 13 and 14), ωB97M-V is off by a mean of 11 kJ/mol (3.7%), and passes the marks that were set beforehand.", "check_of_the_search": "Of 139 random reactions that were searched again, with 2.5 times the effort and other random starts, 0 of 263 species and 2 of 32 saddles came out over 4 kJ/mol lower. The largest fall in a barrier was 41 kJ/mol (13%). The reaction enthalpies moved by a mean of 0.1 kJ/mol (0.04%). That leaves out 1 whose repeat hadn't ended.", "products_less_reactants": {"enthalpy_at_298_K_kJ_per_mol": {"ωB97M-V": 77.1, "PBE0-D3(BJ)": 91.0, "r²SCAN-D4": 83.1, "ωB97M(2)": 80.6, "CCSD(T)": 76.0}, "agreement": "The 5 values agree on its sign. They span 15 kJ/mol, or 20% of ωB97M-V's.", "its_parts_kJ_per_mol": {"ωB97M-V electronic energy": 87.3, "spin–orbit shift": 0.0, "PBE0-D3(BJ) zero-point energy": -14.1, "heating to 298 K": 3.9}, "PBE0-D3(BJ)_entropy_at_298_K_J_per_mol_K": 158, "ωB97M-V_Gibbs_energy_at_1_bar_kJ_per_mol": {"298 K": 30, "500 K": -3, "700 K": -35}, "D3(BJ)_dispersion's_part_of_PBE0's_value_kJ_per_mol": 10.2}, "barrier": {"path": "One step, in the reactant's spin, in which a hydrogen moves from the alkyl group's second carbon to the ligand's donor atom, whose bond to that group breaks. No other mechanism was searched, and one may be faster.", "search": "It's the lowest found in 24 tries with the learned potential OrbMol-v2, refined in PBE0-D3(BJ). It was followed downhill to both sides in PBE0-D3(BJ) too.", "check_against_measurements": "This kind of step is unchecked, as the check had no such case. A check on 9 measured activation energies (of β-hydride elimination from alkyls of B, Al and Ga, and of the decay of SiH4, Si2H6 and GeH4) missed its marks, as only 5 gave a saddle in PBE0. With ωB97M-V added for such saddles, 9 of the same cases give one, and ωB97M-V is off by a mean of 10 kJ/mol (6.3%), and most on Si2H6, whose saddle lies under its products. Its changes between like molecules are 83% off, and too few are clear for a verdict.", "from_the_separate_reactants_to_the_saddle_without_tunnelling": {"enthalpy_at_298_K_kJ_per_mol": {"ωB97M-V": 302.7, "PBE0-D3(BJ)": 292.2, "r²SCAN-D4": 286.1, "ωB97M(2)": 305.9, "CCSD(T)": 302.6}, "agreement": "The 5 values agree on its sign. They span 20 kJ/mol, or 7% of ωB97M-V's.", "its_parts_kJ_per_mol": {"ωB97M-V electronic energy": 317.8, "spin–orbit shift": 0.0, "PBE0-D3(BJ) zero-point energy": -15.4, "heating to 298 K": 0.2}, "PBE0-D3(BJ)_entropy_at_298_K_J_per_mol_K": 2, "ωB97M-V_Gibbs_energy_at_1_bar_kJ_per_mol": {"298 K": 302, "500 K": 302, "700 K": 302}, "D3(BJ)_dispersion's_part_of_PBE0's_value_kJ_per_mol": -1.4}, "saddle_in_PBE0-D3(BJ)": {"imaginary_wavenumber_cm⁻¹": 490, "breaking": [{"bond": "C–H", "length_Å": 1.849, "order": 0.22}, {"bond": "N–C", "length_Å": 1.546, "order": 0.85}], "forming": [{"bond": "N–H", "length_Å": 1.105, "order": 0.63}], "moving_hydrogen's_intrinsic_charge_e": 0.29, "centre's_intrinsic_charge_e": 0.63, "atoms_Å": "Ga 0.000 0.000 0.000; H 0.184 -0.071 -1.534; H -0.875 -0.878 0.915; C 2.504 1.171 2.905; C 1.116 1.360 2.425; N 1.260 1.135 0.902; C 1.595 2.400 0.222; H 2.653 0.342 3.591; H 2.248 0.701 1.135; H 3.033 2.067 3.220; H 0.662 2.347 2.555; H 0.404 0.611 2.782; H 0.760 3.097 0.285; H 1.835 2.221 -0.825; H 2.468 2.824 0.726"}}, "rates": {"method": "Transition-state theory for this one path, with no tunnelling or recrossing. It's capped where the step or its reverse would outrun the collisions of hard spheres 5 Å across. It's the forward rate alone, in the high-pressure limit, so a small molecule at a reactor's pressure can be far slower, and a surface far faster. The rates aren't checked against measurements, and an error of 10 kJ/mol changes one 8-fold at 300 °C. The methods share their entropies, whose error can be tenfold too, and isn't in the spread.", "200 °C": {"log10_of_the_rate_per_s": {"ωB97M-V": -20.3, "PBE0-D3(BJ)": -19.2, "r²SCAN-D4": -18.5, "ωB97M(2)": -20.7, "CCSD(T)": -20.3}, "spread_across_methods_in_powers_of_ten": 2.2, "in_ωB97M-V": {"set_by": "the saddle", "ΔH_kJ_per_mol": 303, "log10_of_the_prefactor_of_exp(−ΔH/RT)_per_s": 13.1}}, "300 °C": {"log10_of_the_rate_per_s": {"ωB97M-V": -14.4, "PBE0-D3(BJ)": -13.5, "r²SCAN-D4": -12.9, "ωB97M(2)": -14.7, "CCSD(T)": -14.4}, "spread_across_methods_in_powers_of_ten": 1.8, "in_ωB97M-V": {"set_by": "the saddle", "ΔH_kJ_per_mol": 303, "log10_of_the_prefactor_of_exp(−ΔH/RT)_per_s": 13.2}}, "400 °C": {"log10_of_the_rate_per_s": {"ωB97M-V": -10.3, "PBE0-D3(BJ)": -9.4, "r²SCAN-D4": -9.0, "ωB97M(2)": -10.5, "CCSD(T)": -10.3}, "spread_across_methods_in_powers_of_ten": 1.5, "in_ωB97M-V": {"set_by": "the saddle", "ΔH_kJ_per_mol": 303, "log10_of_the_prefactor_of_exp(−ΔH/RT)_per_s": 13.3}}}, "species": [{"species": "GaH2(NEtMe)", "name": "(ethylmethylamido)dihydridogallium", "formula": "C3H10GaN", "spin": "singlet", "starts_relaxed": {"by the learned potential": 32, "by DFT, until clearly higher": 2}, "in_PBE0-D3(BJ)": {"bonds_to_the_centre": [{"ligand": "H", "count": 2, "distances_Å": {"Ga–H": 1.546}, "bond_order": 0.94, "relaxed_force_constant_N_per_m": 233, "ligand's_intrinsic_charge_e": -0.15}, {"ligand": "NEtMe", "count": 1, "distances_Å": {"Ga–N": 1.811}, "bond_order": 1.08, "relaxed_force_constant_N_per_m": 374, "ligand's_intrinsic_charge_e": -0.26}], "angles_degrees": {"H–Ga–H": [128], "H–Ga–N": [116]}, "centre's_charge_e": {"intrinsic": 0.56, "Bader": 1.29}, "dipole_moment_D": 0.78, "highest_filled_level_eV": -6.33, "orbital_gap_eV": 5.43, "zero_point_energy_kJ_per_mol": 326.2, "entropy_at_298_K_J_per_mol_K": 364, "strongest_harmonic_infrared_bands_[cm⁻¹,km/mol]": [[592, 73], [728, 139], [1235, 68], [2008, 290], [2987, 98]], "atoms_Å": "Ga 0.000 0.000 0.000; H -0.197 0.045 -1.533; H -0.622 -0.989 1.013; C 2.806 0.999 2.488; C 1.374 1.355 2.115; N 1.087 1.267 0.700; C 1.732 2.278 -0.102; H 3.039 -0.022 2.179; H 3.527 1.668 2.016; H 2.949 1.072 3.569; H 1.154 2.373 2.469; H 0.692 0.687 2.649; H 1.415 2.194 -1.142; H 2.825 2.197 -0.085; H 1.473 3.287 0.248"}}, {"species": "GaH2(NHMe)", "name": "dihydrido(methylamido)gallium", "formula": "CH6GaN", "spin": "singlet", "starts_relaxed": {"by the learned potential": 24, "by DFT, until clearly higher": 1}, "in_PBE0-D3(BJ)": {"bonds_to_the_centre": [{"ligand": "H", "count": 2, "distances_Å": {"Ga–H": 1.545}, "bond_order": 0.94, "relaxed_force_constant_N_per_m": 234, "ligand's_intrinsic_charge_e": -0.15}, {"ligand": "NHMe", "count": 1, "distances_Å": {"Ga–N": 1.805}, "bond_order": 1.11, "relaxed_force_constant_N_per_m": 383, "ligand's_intrinsic_charge_e": -0.28}], "angles_degrees": {"H–Ga–H": [128], "H–Ga–N": [116, 117]}, "centre's_charge_e": {"intrinsic": 0.6, "Bader": 1.3}, "dipole_moment_D": 0.89, "highest_filled_level_eV": -6.75, "orbital_gap_eV": 5.92, "zero_point_energy_kJ_per_mol": 177.9, "entropy_at_298_K_J_per_mol_K": 303, "strongest_harmonic_infrared_bands_[cm⁻¹,km/mol]": [[530, 120], [650, 91], [734, 88], [2012, 290], [3005, 96]], "atoms_Å": "Ga 0.000 0.000 0.000; H -1.429 -0.155 0.566; H 0.478 -0.280 -1.444; C 2.669 0.791 0.870; N 1.270 0.568 1.149; H 2.877 0.561 -0.177; H 3.322 0.154 1.478; H 2.968 1.831 1.041; H 1.020 0.766 2.105"}}, {"species": "C2H4", "name": "ethylene", "formula": "C2H4", "smiles": "C=C", "spin": "singlet"}], "run_times": ["search over shapes, conformers and spins, with the learned potential OrbMol-v2, 3 runs (6 to 15 atoms): 14 to 75 s each on 4 vCPUs (AMD EPYC).", "PBE0-D3(BJ) relaxations and vibrations, in the DFT code, 3 runs (6 to 15 atoms): 10 to 216 s each on 4 vCPUs (AMD EPYC).", "single points in four functionals, with PBE0's charges and bond orders, in the DFT code, 4 runs (6 to 15 atoms): 17 to 220 s each on 4 vCPUs (AMD EPYC).", "CCSD(T) in a triple-zeta basis, and MP2 in a quadruple-zeta one, in the DFT code, 2 runs (15 atoms): 62 to 69 s each on 16 vCPUs (AMD EPYC).", "CCSD(T) in a triple-zeta basis, and MP2 in a quadruple-zeta one, in the DFT code (9 atoms): 23 s on 8 vCPUs (AMD EPYC).", "CCSD(T) in a triple-zeta basis, and MP2 in a quadruple-zeta one, in the DFT code (6 atoms): 5 s on 4 vCPUs (AMD EPYC).", "search for the saddle point, with the learned potential OrbMol-v2 (15 atoms): 271 s on 4 vCPUs (AMD EPYC).", "PBE0-D3(BJ) saddle search and vibrations, in the DFT code (15 atoms): 483 s on 4 vCPUs (AMD EPYC)."]}